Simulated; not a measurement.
{"formula": "Sr3YFeO6", "space_group": "R-3c", "property": "surface energy and band edges", "of": {"face": "(1 1 -2 0)", "termination": "2 Sr, with 2 O at 0.17 Å beneath it as cut"}, "method": {"name": "r²SCAN+U (U = 2.5 eV on Fe) on a slab, with HSE06 for the band edges that are marked so", "program": "dft", "known_error": "Magnets with a gap are untested, and on ten faces of other crystals ionisation energies were on average 0.8 eV too low in r²SCAN and 0.4 eV off in HSE06, and up to 1.7 and 1.1 too low. No slab in those tests had a U."}, "notes": ["The slab was started in the crystal's magnetic order, and no other was tried at the face.", "The band edges are the crystal's own, and leave out the face's states in the gap.", "The moments are sizes, for each element's outermost atoms, however deep those lie. Each is within a sphere whose radius is about 0.4 of its atom's shortest bond, so a change in that bond at the face changes the value by that alone.", "The cut breaks 24.9 Sr–O (2.53 to 2.75 Å) bonds per nm², for the two new faces together.", "With a U, the d or f electrons at a face may have several states, and no other was sought.", "The slab is bare and stoichiometric. A learned potential (PET-OMat) chose its cut and starting positions, from which r²SCAN+U relaxed it, with its middle held. A reconstruction may have been missed.", "The remaining notes are on the crystal's structure and ground state.", "In our tests on oxides, the gap in r²SCAN with a U missed measured ones by 0.5 eV on average, and was about as often too wide as too narrow.", "r²SCAN+U can choose the wrong magnetic order, or give one to a crystal that really has none."], "values": {"surface_energy_J_per_m2": 0.97, "ionisation_energy_eV": 3.48, "electron_affinity_eV": 1.06, "ionisation_energy_hse06_eV": 4.13, "electron_affinity_hse06_eV": 0.71, "gap_at_face_eV": 2.1, "filled_surface_states_above_valence_top_eV": 0.32, "tensile_surface_stress_averaged_over_directions_N_per_m": 0.5, "outer_atoms_move_out_from_slab_middle_A": {"Sr": -0.23}, "moment_within_spheres_of_topmost_atoms_μB": {"Fe": 3.88}, "their_moment_within_spheres_in_the_crystal_μB": {"Fe": 3.97}}, "structure": {"cell": {"a": 9.804, "c": 11.37}, "sites": [["Sr", "18e", 0.3664, 0, 0.25], ["Fe", "6b", 0, 0, 0], ["Y", "6a", 0, 0, 0.25], ["O", "36f", 0.021, 0.176, 0.3889]], "relaxed_in": "r²SCAN+U (U = 2.5 eV on Fe)", "starting_structure": "a guess, made by putting other elements into a known structure and scaling its cell", "slab": {"atoms": 220, "thickness_A": 24.5, "surface_cell": {"a": 9.46, "b": 13.62, "gamma": 92.9}}}, "ground_state": {"method": "r²SCAN+U", "program": "dft", "energy_above_hull_meV_per_atom": 27, "magnetic_order": "antiferromagnetic"}, "run_times": {"this_property": ["The learned potential PET-OMat, first guess at the structure, which DFT may not use (44 atoms): 9 s on 4 vCPUs (AMD EPYC).", "The learned potential PET-OMat, screening and relaxations of candidate slabs, 4 runs: from 60 s (at most 96 atoms, 1 face) to 6.4 min (at most 200 atoms, 7 faces) on 16 vCPUs, summing to 11 min.", "r²SCAN+U relaxation in a fixed cell, 6 runs (spin-polarised, cell with vacuum): from 3.3 min (88 atoms, 4 k-points, 8 steps) to 11 min (220 atoms, 4 k-points, 4 steps) on 16 vCPUs, summing to 44 min.", "r²SCAN+U relaxation in a fixed cell (132 atoms, 16 k-points, spin-polarised, cell with vacuum, 9 steps): 12 min on 32 vCPUs (AMD EPYC).", "r²SCAN+U single point, 16 runs (spin-polarised): from 35 s (44 atoms, 30 k-points) to 17 min (88 atoms, 36 k-points, cell with vacuum) on 16 vCPUs, summing to 1.9 h.", "r²SCAN+U single point, 5 runs (spin-polarised): from 6.1 min (44 atoms, 360 k-points) to 30 min (132 atoms, 36 k-points, cell with vacuum) on 32 vCPUs, summing to 87 min.", "r²SCAN+U single point with band energies, 3 runs (spin-polarised): from 10 s (44 atoms, 16 k-points, bands at 1 k-point) to 9.9 min (220 atoms, 6 k-points, bands at 14 k-points, cell with vacuum) on 16 vCPUs (AMD EPYC), summing to 17 min.", "HSE06 single point with band energies (44 atoms, 16 k-points, bands at 2 k-points, spin-polarised): 3.1 min on 32 vCPUs (Intel Xeon).", "HSE06 single point, 2 runs (spin-polarised, cell with vacuum): 4.8 min (88 atoms, 4 k-points) and 13 min (132 atoms, 2 k-points) on 16 vCPUs.", "HSE06 single point, with its SCF unconverged (88 atoms, 9 k-points, spin-polarised, cell with vacuum): 20 min on 32 vCPUs (AMD EPYC).", "HSE06 single point, unfinished (88 atoms, 9 k-points, spin-polarised, cell with vacuum): 20 h on 32 vCPUs (Intel Xeon).", "Together these used 759 vCPU-hours.", "These runs were for 5 cuts of its faces together."]}}